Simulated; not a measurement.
{"formula": "C16H36Ag2N8O8", "space_group": "P-1", "property": "relaxed structure and formation energy", "method": {"name": "r²SCAN+rVV10", "program": "dft", "known_error": "On molecular and organic crystals with hydrogen in our tests, none with a Hubbard U, it put 14 formation energies 0.1 eV per atom below their measured enthalpies, and made volumes 5% too small, on average. Its competing phases and elements may have used one too. Put on one zero, their energies agreed within 0.13 meV per atom in nine of ten, but about one magnetic run in fifty ended in another state."}, "notes": ["The hull is built from a list of measured and predicted phases of these elements, in the same method. Most of those were relaxed by a learned potential and then loosely by DFT, which in a few left the potential's cell as it was.", "In our tests the cohesive energies of 22 transition metals missed by 0.4 eV per atom on average, and a compound carries its elements' errors in proportion.", "The formation energy leaves out zero-point energy, which matters with so much hydrogen.", "An organic compound can lie far above the hull and still keep, since its bonds change only over high barriers.", "The groups are judged by their atoms' distances, and leave out bonds to metals.", "A label such as C1 counts that element's sites, in the structure's order.", "The formation energy is relative to fcc Ag, graphite, O₂ molecules, N₂ molecules and H₂ molecules.", "Our list of phases has no other structure of this formula, so none was compared.", "r²SCAN+rVV10 puts Cu's and Ag's filled d levels too high, so such a compound's gap is typically 0.6 to 1.1 eV too narrow, and can close."], "structure": {"cell": {"a": 6.529, "b": 9.091, "c": 9.974, "alpha": 74.03, "beta": 79.48, "gamma": 86.37}, "sites": [["Ag", "2i", 0.133, 0.0617, 0.3706], ["C", "2i", 0.0436, 0.7186, 0.445], ["C", "2i", 0.0645, 0.5546, 0.436], ["C", "2i", 0.1184, 0.9295, 0.8692], ["C", "2i", 0.1544, 0.6945, 0.8005], ["C", "2i", 0.273, 0.7108, 1.0091], ["C", "2i", 0.3637, 0.9089, 0.6637], ["C", "2i", 0.4817, 0.9238, 0.8737], ["C", "2i", 0.4814, 0.3113, 0.1953], ["O", "2i", 0.1355, 0.2324, 0.5137], ["O", "2i", 0.206, 0.7986, 0.4108], ["O", "2i", 0.2317, 0.3297, 0.9061], ["O", "2i", 0.4157, 0.3336, 0.6416], ["N", "2i", 0.1543, 0.863, 0.7457], ["N", "2i", 0.2773, 0.8781, 0.958], ["N", "2i", 0.3142, 0.6392, 0.8896], ["N", "2i", 0.472, 0.1427, 0.2494], ["H", "2i", 0.0019, 0.6595, 0.8639], ["H", "2i", 0.0344, 0.1063, 0.0688], ["H", "2i", 0.0091, 0.5521, 0.3392], ["H", "2i", 0.1215, 0.0542, 0.8287], ["H", "2i", 0.1189, 0.6762, 0.0697], ["H", "2i", 0.1852, 0.6445, 0.7106], ["H", "2i", 0.2283, 0.5202, 0.4249], ["H", "2i", 0.2675, 0.4316, 0.9097], ["H", "2i", 0.2997, 0.3243, 0.8108], ["H", "2i", 0.3281, 0.3019, 0.585], ["H", "2i", 0.3652, 0.0333, 0.6254], ["H", "2i", 0.3936, 0.6723, 0.0742], ["H", "2i", 0.3923, 0.8583, 0.5745], ["H", "2i", 0.3626, 0.3499, 0.1287], ["H", "2i", 0.399, 0.1168, 0.0606], ["H", "2i", 0.446, 0.7131, 0.3779], ["H", "2i", 0.4507, 0.3609, 0.2854], ["H", "2i", 0.4872, 0.0484, 0.8334]], "relaxed_in": "r²SCAN+rVV10", "before_relaxation": {"source": "a measured one from the Crystallography Open Database", "space_group": "P-1", "cell": {"a": 6.563, "b": 9.187, "c": 10.553, "alpha": 76.75, "beta": 79.47, "gamma": 87.49}, "sites": [["Ag", "2i", 0.1359, 0.0567, 0.3721], ["C", "2i", 0.0404, 0.7167, 0.454], ["C", "2i", 0.0667, 0.5534, 0.445], ["C", "2i", 0.1147, 0.9432, 0.8589], ["C", "2i", 0.1456, 0.7068, 0.7941], ["C", "2i", 0.2647, 0.7334, 0.989], ["C", "2i", 0.3589, 0.9121, 0.6655], ["C", "2i", 0.4769, 0.9389, 0.8623], ["C", "2i", 0.4912, 0.2977, 0.203], ["O", "2i", 0.1367, 0.2384, 0.5032], ["O", "2i", 0.1995, 0.7973, 0.4163], ["O", "2i", 0.2512, 0.3358, 0.9113], ["O", "2i", 0.4146, 0.3232, 0.6491], ["N", "2i", 0.1473, 0.8711, 0.7427], ["N", "2i", 0.2722, 0.8968, 0.9414], ["N", "2i", 0.3032, 0.6574, 0.8785], ["N", "2i", 0.4784, 0.1329, 0.254], ["H", "2i", 0.0107, 0.6754, 0.8432], ["H", "2i", 0.0203, 0.0822, 0.0892], ["H", "2i", 0.0361, 0.5435, 0.3618], ["H", "2i", 0.1203, 0.0499, 0.8272], ["H", "2i", 0.131, 0.7047, 0.0414], ["H", "2i", 0.1736, 0.6596, 0.7204], ["H", "2i", 0.209, 0.5253, 0.4468], ["H", "2i", 0.2881, 0.438, 0.9097], ["H", "2i", 0.2953, 0.3432, 0.8194], ["H", "2i", 0.3173, 0.3335, 0.5858], ["H", "2i", 0.3654, 0.0182, 0.6306], ["H", "2i", 0.367, 0.7023, 0.0441], ["H", "2i", 0.3841, 0.8643, 0.5921], ["H", "2i", 0.3856, 0.3299, 0.1505], ["H", "2i", 0.4193, 0.0909, 0.0834], ["H", "2i", 0.4461, 0.6919, 0.4003], ["H", "2i", 0.4666, 0.3459, 0.2761], ["H", "2i", 0.4833, 0.0456, 0.8313]]}}, "values": {"formation_energy_eV_per_atom": -0.337, "energy_above_hull_meV_per_atom": 182, "cohesive_energy_eV_per_atom": 4.27, "band_gap_eV": 3.77, "gap_is_direct": false, "least_direct_gap_eV": 3.79, "density_g_per_cm3": 2.03, "volume_Å3_per_atom": 7.99, "magnetic_order": "none", "covalent_groups_of_non_metals_per_formula_unit": {"C4H4O4": 1, "C6H12N4": 2, "H2O": 4}, "dimensions_of_bonding": 2, "is_polar": false, "nearest_neighbours_Å": {"O–H": 0.98, "C–H": 1.09, "C–O": 1.26, "C–N": 1.46, "Ag–O": 2.35}, "neighbours": {"Ag": "2 O at 2.35 and 2.38 Å, 2 N at 2.35 and 2.38 Å and 1 Ag at 2.82 Å [AgO₂N₂, with angles of 90 to 132°]", "C1": "2 O at 1.26 Å (124° apart) and 1 C at 1.51 Å", "C2": "2 H at 1.09 and 1.10 Å (108° apart) and 2 C at 1.51 and 1.53 Å (C–C–C 112°)", "C3, C4, C5, C6, C7 and C8": "2 H at 1.09 Å (110 to 111° apart) and 2 N at 1.46 to 1.49 Å (N–C–N 111 to 112°)", "O1 and O2": "1 C at 1.26 Å and 1 Ag at 2.35 to 2.38 Å (C–O–Ag 113°)", "O3 and O4": "2 H at 0.98 to 0.99 Å (104 to 107° apart)", "N1 and N4": "3 C at 1.47 to 1.49 Å and 1 Ag at 2.35 to 2.38 Å", "N2 and N3": "3 C at 1.46 to 1.48 Å", "H1, H2, H3, H4, H5, H6, H7, H11, H12, H13, H14, H15, H17 and H18": "1 C at 1.09 to 1.10 Å", "H8": "1 O at 0.98 Å, facing 1 N at 1.88 Å (O–H···N 170°)", "H9 and H16": "1 O at 0.98 to 0.99 Å, facing 1 O at 1.70 to 1.72 Å (O–H···O 175 to 179°)", "H10": "1 O at 0.98 Å, facing 1 O at 1.78 Å (O–H···O 169°)"}, "lowest_mixture_of_other_formulas": [{"formula": "NH3·H2O", "space_group": "Pbca", "share_of_atoms": 0.6, "formation_energy_eV_per_atom": -0.675}, {"formula": "C", "share_of_atoms": 0.214}, {"formula": "NH4CH2O2N", "space_group": "Ibam", "share_of_atoms": 0.157, "formation_energy_eV_per_atom": -0.731, "structure_is_from": "the Materials Project"}, {"formula": "Ag", "share_of_atoms": 0.029}], "energy_above_that_mixture_meV_per_atom": 182}, "measured": ["Measured at an unlisted temperature: a = 6.563 Å, b = 9.187 Å, c = 10.553 Å, α = 76.75°, β = 79.47° and γ = 87.49° (Zheng et al., Journal of the Chemical Society, Dalton Transactions, 2001; COD 7702513). The relaxed volume is 8.1% smaller. In the measured cell, the relaxed fractional coordinates put every atom but H within 0.28 Å of its measured place, and every H within 0.43 Å. A measured place of H is often rough, above all where it was found with X-rays, which hardly see H and put it too near the atom that it is bonded to."], "notes_on_the_results": {"notes": ["DFT reaches this structure both by itself and after a learned potential has taken the relaxation's first steps. No distortion of lower symmetry was looked for, except any that an order of spins or orbitals brings, so the crystal may be unstable against one.", "Its volume ends 8% smaller than in the measured structure from which it began. The calculation leaves out thermal and zero-point expansion.", "The strongest bonds, judged by their lengths, form layers and separate H₂O groups, and the shortest contact between those is O–H at 1.70 Å. That joins two of one kind of part, and not parts of different kinds. Between atoms other than H it is O–O at 2.68 Å.", "No moments survive from a start with parallel spins.", "The band gap is indirect, from the zone-boundary point k = (0, 0.5, 0.5) to Γ. The least direct gap lies at Γ. Here k is in the reciprocal axes of the conventional cell."]}, "run_times": {"relaxation_and_ground_state": ["The learned potential PET-MAD, first guess at the structure, which DFT may not use (70 atoms): 37 s on 4 vCPUs (AMD EPYC).", "r²SCAN+rVV10 single point, 2 runs (70 atoms, 16 k-points, spin-polarised): 17 to 20 s each on 16 vCPUs (AMD EPYC).", "r²SCAN+rVV10 relaxation, 5 runs (70 atoms): from 12 s (12 k-points, 2 steps) to 40 s (16 k-points, 12 steps) on 16 vCPUs (AMD EPYC), summing to 2.2 min.", "r²SCAN+rVV10 single point with band energies, 2 runs (70 atoms, 24 k-points): 19 s (bands at 30 k-points) and 32 s (bands at 84 k-points) on 16 vCPUs (AMD EPYC).", "Together these used 61 vCPU-minutes."]}}